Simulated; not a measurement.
{"material": "Pm-3m LaPb₃(100) on Pnma NiSi(001)", "family": "joints between two conductors", "design": {"substrate": "NiSi", "film": "LaPb3", "fit": 1}, "method": "One abrupt interface between two stoichiometric slabs in vacuum, at 0 K, with the film strained to the substrate. Indices are on the axes of each space group's standard setting. Each crystal was relaxed beforehand in r²SCAN+rVV10 in VASP. The learned potential PET-MAD ranked its faces and endings, and with D3 chose the arrangement, and but for magnetic metals and some other magnets set the film's thinning and inner displacements and each slab's far face, which DFT holds as they are. r²SCAN+rVV10 in our DFT code (PAW, 480 eV, dipole correction) relaxed up to 6 Å on each side of the interface, and the same atoms of each slab alone, for up to three pairs of endings. The values are those of the pair with the highest work of separation less the cost of its two cuts, which is the potential's less what the bare slabs gain in DFT.", "check_against_measurements": {"summary": "The works were compared with published values for 30 pairs. The 6 pairs of solid elements, whose values rest on estimated surface energies, were 0.27 J/m² off (root mean square), but the 24 of a metal on a carbide, nitride or boride, mostly measured as liquid drops and then raised by 28% (the median by which the solid metals' calculated surface energies exceed their liquids' measured surface tensions), were 1.3 J/m² too high on average, and their differences hardly beat predicting none (1.15 against 1.26 J/m²). The work functions of 41 faces, nearly all of elements, were 0.31 eV off, and 0.11 eV too low on average. Works between other compounds, and the distance, are unchecked. About a fifth of the library was added after this comparison: most of its magnets, ordered alloys and semimetals, every crystal of over 24 atoms, and those with Pr, Nd or a noble gas.", "properties": {"work of separation": {"bar": "missed, with an error in a change of 1.18 J/m², against a bar of 0.45 and 1.44 for predicting no change", "least_change_taken_as_resolved": "1.45 J/m²"}, "contact potential": {"bar": "missed, with an error in a change of 0.41 eV, against a bar of 0.30 and 0.82 for predicting no change", "least_change_taken_as_resolved": "0.45 eV"}}}, "warnings": ["Nothing tests how far the two crystals would react in time, or whether this interface could be grown. Other faces, endings or oxygen contents can give very different values."], "substrate": {"formula": "NiSi", "space_group": "Pnma", "lattice_lengths_A": [5.109, 3.329, 5.567], "face": "(001)", "cells_in_the_ending": 1, "outer_planes_before_relaxing": "Si, Ni at 0.6 Å, Ni at 1.3 Å, Si at 1.9 Å", "on_the_relaxed_bare_face": "each element's outermost atom lies at a depth of 0.0 Å for Si and 0.7 Å for Ni", "bare_work_function_eV": 4.54}, "film": {"formula": "LaPb3", "space_group": "Pm-3m", "lattice_lengths_A": [4.921, 4.921, 4.921], "face": "(100)", "cells_in_the_ending": 1, "outer_planes_before_relaxing": "LaPb, Pb₂ at 2.5 Å", "on_the_relaxed_bare_face": "each element's outermost atom lies at a depth of 0.0 Å for Pb and 0.3 Å for La", "note": "The lattice lengths are the unstrained crystal's, and the bare levels the strained film's.", "bare_work_function_eV": 3.3}, "fit": "2 cells of LaPb₃(100) on 3 of NiSi(001), with [010] along [100], in 51.0 Å² and 84 atoms; the film is strained by +3.8% and +1.5% in the plane and −3.3% along its normal", "values": {"work_of_separation_J_per_m2": 2.15, "shortest_distance_across_A": 2.64, "contact_potential_eV": -1.24}, "standard_errors": {}, "definitions": {"work_of_separation_J_per_m2": "The energy to part the interface into two relaxed slabs, with the film still strained.", "shortest_distance_across_A": "The shortest distance between an atom of the substrate and one of the film.", "contact_potential_eV": "The film's work function less the substrate's, on the bare faces that join."}, "search": ["the learned potential PET-MAD, with D3's dispersion, relaxed 32 placings of 2 pairs of endings, and has a work of separation of 2.18 J/m² for this one", "NiSi ends, before relaxing and in one cell of its face, in Si, Ni at 0.6 Å, Ni at 1.3 Å, Si at 1.9 Å", "LaPb₃ ends, before relaxing and in one cell of its face, in LaPb, Pb₂ at 2.5 Å"], "other_endings": ["in the same DFT with LaPb₃ ending in Pb₂, LaPb at 2.5 Å, which ranks 0.51 J/m² behind: contact potential −0.39 eV and work of separation 1.64 J/m², with a bare work function of 4.15 eV for LaPb₃ and Pb–Si nearest across (its joined cell's furthest atom, of Pb, moved 0.67 Å)"], "bonding": "shortest distance across 2.64 Å (Pb–Si, the film's atom first); contacts within 1.17 times their covalent radii and 0.7 Å of both atoms' shortest: Pb–Si 5.9 per nm² at 2.64–2.85 Å, Pb–Ni 5.9 per nm² at 2.87–3.05 Å, La–Si 11.8 per nm² at 2.98–3.56 Å, La–Ni 7.8 per nm² at 3.12–3.27 Å", "structure": {"cell_A": [[0.0, 5.109, 0.0], [-9.986, 0.0, 0.0], [0.0, 0.0, 40.32]], "symbols": "Si Ni Ni Si Si Ni Ni Si Si Ni Ni Si Si Ni Ni Si Si Ni Ni Si Si Ni Ni Si Si Ni Ni Si Si Ni Ni Si Si Ni Ni Si Si Ni Ni Si Si Ni Ni Si Si Ni Ni Si Si Ni Ni Si Si Ni Ni Si Si Ni Ni Si Pb Pb La Pb Pb Pb La Pb Pb Pb La Pb Pb Pb La Pb Pb Pb La Pb Pb Pb La Pb", "substrate_atoms": 60, "positions_from_the_learned_potential_A": [[-4.16, 0.94, 6.85], [-5.83, 2.42, 7.26], [-5.82, 5.02, 7.93], [-4.16, 3.46, 8.4], [-5.82, 1.61, 9.42], [-4.16, 0.02, 9.97], [-4.16, 2.6, 10.64], [-5.82, 4.19, 11.23], [-4.16, 0.91, 12.15], [-5.82, 2.51, 12.74], [-5.82, 5.07, 13.42], [-4.16, 3.47, 14.01], [-5.87, 1.64, 14.94], [-4.16, 0.06, 15.47], [-4.16, 2.62, 16.13], [-5.84, 4.17, 16.72], [-4.15, 1.0, 17.62], [-5.93, 2.47, 18.19], [-5.5, 4.94, 18.91], [-4.15, 3.01, 19.36], [-0.83, 0.94, 6.85], [-2.5, 2.42, 7.26], [-2.5, 5.02, 7.93], [-0.83, 3.46, 8.4], [-2.5, 1.61, 9.42], [-0.83, 0.02, 9.97], [-0.83, 2.6, 10.64], [-2.5, 4.19, 11.23], [-0.83, 0.91, 12.15], [-2.5, 2.51, 12.74], [-2.5, 5.07, 13.42], [-0.83, 3.47, 14.01], [-2.46, 1.63, 14.93], [-0.79, 0.03, 15.55], [-0.78, 2.56, 16.19], [-2.49, 4.17, 16.72], [-0.87, 0.86, 17.8], [-2.35, 2.48, 18.21], [-2.81, 4.95, 18.92], [-0.94, 3.86, 19.43], [-7.49, 0.94, 6.85], [-9.15, 2.42, 7.26], [-9.15, 5.02, 7.93], [-7.49, 3.46, 8.4], [-9.15, 1.61, 9.42], [-7.49, 0.02, 9.97], [-7.49, 2.6, 10.64], [-9.15, 4.19, 11.23], [-7.49, 0.91, 12.15], [-9.15, 2.51, 12.74], [-9.15, 5.07, 13.42], [-7.49, 3.47, 14.01], [-9.15, 1.64, 14.9], [-7.54, 0.03, 15.56], [-7.54, 2.56, 16.2], [-9.16, 4.17, 16.88], [-7.46, 0.88, 17.81], [-9.22, 2.54, 18.44], [-9.15, 0.04, 19.0], [-7.4, 3.82, 19.36], [-9.13, 1.68, 33.45], [-1.63, 4.25, 33.47], [-1.64, 1.69, 30.81], [-9.13, 4.24, 31.25], [-9.13, 1.69, 28.53], [-1.64, 4.25, 28.53], [-1.64, 1.69, 26.15], [-9.13, 4.25, 26.15], [-9.12, 1.59, 23.79], [-1.67, 4.2, 23.78], [-1.54, 1.52, 21.15], [-9.12, 4.13, 21.62], [-4.14, 1.68, 33.45], [-6.62, 4.25, 33.47], [-6.64, 1.69, 30.81], [-4.13, 4.24, 31.25], [-4.13, 1.69, 28.53], [-6.63, 4.25, 28.53], [-6.63, 1.69, 26.15], [-4.13, 4.25, 26.15], [-4.13, 1.81, 23.75], [-6.6, 4.2, 23.78], [-6.73, 1.55, 21.14], [-4.14, 4.48, 21.57]], "relaxed_positions_A": [[-4.16, 0.94, 6.85], [-5.83, 2.42, 7.26], [-5.82, 5.02, 7.93], [-4.16, 3.46, 8.4], [-5.82, 1.61, 9.42], [-4.16, 0.02, 9.97], [-4.16, 2.6, 10.64], [-5.82, 4.19, 11.23], [-4.16, 0.91, 12.15], [-5.82, 2.51, 12.74], [-5.82, 5.07, 13.42], [-4.16, 3.47, 14.01], [-5.86, 1.64, 14.95], [-4.16, 0.05, 15.5], [-4.16, 2.61, 16.15], [-5.83, 4.17, 16.77], [-4.16, 1.0, 17.67], [-5.92, 2.47, 18.22], [-5.52, 4.93, 18.97], [-4.15, 3.01, 19.4], [-0.83, 0.94, 6.85], [-2.5, 2.42, 7.26], [-2.5, 5.02, 7.93], [-0.83, 3.46, 8.4], [-2.5, 1.61, 9.42], [-0.83, 0.02, 9.97], [-0.83, 2.6, 10.64], [-2.5, 4.19, 11.23], [-0.83, 0.91, 12.15], [-2.5, 2.51, 12.74], [-2.5, 5.07, 13.42], [-0.83, 3.47, 14.01], [-2.46, 1.64, 14.95], [-0.82, 0.03, 15.55], [-0.78, 2.57, 16.2], [-2.49, 4.17, 16.77], [-0.88, 0.87, 17.83], [-2.37, 2.47, 18.23], [-2.8, 4.94, 18.97], [-0.9, 3.82, 19.43], [-7.49, 0.94, 6.85], [-9.15, 2.42, 7.26], [-9.15, 5.02, 7.93], [-7.49, 3.46, 8.4], [-9.15, 1.61, 9.42], [-7.49, 0.02, 9.97], [-7.49, 2.6, 10.64], [-9.15, 4.19, 11.23], [-7.49, 0.91, 12.15], [-9.15, 2.51, 12.74], [-9.15, 5.07, 13.42], [-7.49, 3.47, 14.01], [-9.15, 1.63, 14.92], [-7.5, 0.03, 15.56], [-7.55, 2.57, 16.2], [-9.15, 4.2, 16.86], [-7.44, 0.89, 17.83], [-9.19, 2.55, 18.38], [-9.15, 0.03, 18.96], [-7.43, 3.79, 19.39], [-9.15, 1.65, 33.53], [-1.64, 4.23, 33.55], [-1.65, 1.67, 30.89], [-9.14, 4.22, 31.33], [-9.14, 1.67, 28.61], [-1.65, 4.22, 28.61], [-1.65, 1.67, 26.23], [-9.14, 4.22, 26.23], [-9.14, 1.61, 23.82], [-1.69, 4.18, 23.83], [-1.56, 1.55, 21.25], [-9.13, 4.16, 21.65], [-4.15, 1.65, 33.53], [-6.63, 4.23, 33.55], [-6.65, 1.67, 30.89], [-4.15, 4.22, 31.33], [-4.15, 1.67, 28.61], [-6.64, 4.22, 28.61], [-6.64, 1.67, 26.23], [-4.15, 4.22, 26.23], [-4.15, 1.77, 23.8], [-6.6, 4.18, 23.84], [-6.73, 1.56, 21.25], [-4.15, 4.41, 21.64]], "largest_force_eV_per_A": 0.019}, "run_times": ["structure search with the learned potential PET-MAD and D3 (84 atoms): 161 s on 16 vCPUs (AMD EPYC).", "r²SCAN+rVV10 relaxation of a slab in our DFT code, 5 runs (24 to 84 atoms): 53 to 436 s each on 16 vCPUs (Intel Xeon).", "r²SCAN+rVV10 single point of a slab in our DFT code, 5 runs (24 to 84 atoms): 32 to 272 s each on 16 vCPUs (Intel Xeon)."]}